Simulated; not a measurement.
{"formula": "Y4RhIr2", "space_group": "R-3m", "property": "surface energy and work function", "of": {"face": "(0 1 -1 2)", "termination": "half a plane of Rh, with 2 Y at 0.98 Å beneath it as cut"}, "method": {"name": "r²SCAN on a slab", "program": "dft", "known_error": "In our r²SCAN tests, work functions were 0.2 eV too low on average and up to 0.7 (37 faces of 16 crystals), and five elements' mean surface energies within 21% of measurement; compounds' are untested."}, "notes": ["The surface stress is rough: in our test on one face of a metal, it went from 0.8 to 1.9 N/m with the mesh and the thickness.", "The cut leaves half of one plane on each side, and a face that ends in a whole plane can have very different values.", "The cut breaks 15.0 Y–Y (3.38 to 3.43 Å), 10.0 Y–Ir (2.93 to 2.95 Å), 10.0 Y–Rh (2.95 to 2.96 Å) and 7.5 Rh–Ir (3.39 Å) bonds per nm², for the two new faces together.", "The slab is bare and stoichiometric. A learned potential (PET-OMat) chose its cut and starting positions, from which r²SCAN relaxed it. A reconstruction may have been missed, and no other thickness was tried.", "The values leave out spin–orbit coupling."], "structure": {"cell": {"a": 4.802, "c": 23.571}, "sites": [["Y", "6c", 0, 0, 0.1257], ["Y", "6c", 0, 0, 0.3763], ["Rh", "3a", 0, 0, 0], ["Ir", "6c", 0, 0, 0.2503]], "relaxed_in": "r²SCAN", "starting_structure": "a calculated one from the Alexandria database", "slab": {"atoms": 56, "thickness_A": 15.7, "surface_cell": {"a": 8.33, "b": 9.6, "gamma": 90.0}}}, "values": {"surface_energy_J_per_m2": 1.26, "work_function_eV": 2.91, "tensile_surface_stress_averaged_over_directions_N_per_m": 2.7, "outer_atoms_move_out_from_slab_middle_A": {"Rh": -0.5}}, "ground_state": {"method": "r²SCAN", "program": "dft", "energy_above_hull_meV_per_atom": 0, "magnetic_order": "none"}, "notes_on_the_results": {"notes": ["Another cut of this face gives 1.29 J/m², as the mean of its two sides."]}, "run_times": {"this_property": ["The learned potential PET-OMat, first guess at the structure, which DFT may not use (7 atoms): 7 s on 4 vCPUs (Intel Xeon).", "The learned potential PET-OMat, screening and relaxations of candidate slabs, 3 runs (at most 112 atoms): from 36 s (1 face) to 2.0 min (14 faces) on 16 vCPUs (Intel Xeon), summing to 3.3 min.", "r²SCAN relaxation in a fixed cell, 4 runs (cell with vacuum): from 11 s (14 atoms, 64 k-points, 6 steps) to 98 s (56 atoms, 20 k-points, 5 steps) on 16 vCPUs (AMD EPYC), summing to 4.7 min.", "r²SCAN single point, 4 runs: from 21 s (14 atoms, 144 k-points, cell with vacuum) to 1.7 min (7 atoms, 1,428 k-points) on 4 vCPUs (AMD EPYC), summing to 4.4 min.", "r²SCAN single point, 4 runs: from 50 s (14 atoms, 714 k-points) to 1.9 min (56 atoms, 42 k-points, cell with vacuum) on 16 vCPUs (AMD EPYC), summing to 5.1 min.", "Together these used 3.8 vCPU-hours.", "These runs were for 4 cuts of its faces together."]}}